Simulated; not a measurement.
{"formula": "C18H16BNO4", "space_group": "Cc", "property": "electric field gradients and quadrupole couplings", "method": {"name": "r²SCAN+rVV10", "program": "dft", "known_error": "In our tests on 74 crystals, 83 quadrupole couplings of various elements lay typically 10% from the measured ones, and within 25% four times in five, though small ones can be far off."}, "notes": ["The gradients are for atoms at rest. Vzz is the tensor's principal value of largest size. A coupling is the size of eQVzz/h, for the isotope's tabulated quadrupole moment Q (Stone, IAEA, INDC(NDS)-0833, 2021). A site's number counts its element's sites in the structure's order.", "Our tests had no ²H, and no ¹⁴N in a molecule. Where water or a CH₃, NH₃ or NH₄ group turns, a measured coupling is an average, and can be far smaller.", "The remaining notes are on the crystal's structure and ground state.", "In a crystal of molecules, the gap in r²SCAN+rVV10 was typically 35 to 45% narrower than by G₀W₀ in our tests."], "caution": "Some of these results are doubtful; see the notes after them.", "values": {"sites": {"C1": {"Vzz_1e21_V_per_m2": 2.26, "asymmetry": 0.23}, "C2": {"Vzz_1e21_V_per_m2": 1.97, "asymmetry": 0.18}, "C3": {"Vzz_1e21_V_per_m2": -3.15, "asymmetry": 0.29}, "C4": {"Vzz_1e21_V_per_m2": 2.97, "asymmetry": 0.12}, "C5": {"Vzz_1e21_V_per_m2": 2.32, "asymmetry": 0.18}, "C6": {"Vzz_1e21_V_per_m2": -3.26, "asymmetry": 0.72}, "C7": {"Vzz_1e21_V_per_m2": 2.0, "asymmetry": 0.24}, "C8": {"Vzz_1e21_V_per_m2": 4.49, "asymmetry": 0.12}, "C9": {"Vzz_1e21_V_per_m2": -3.25, "asymmetry": 0.36}, "C10": {"Vzz_1e21_V_per_m2": -3.31, "asymmetry": 0.39}, "C11": {"Vzz_1e21_V_per_m2": 3.01, "asymmetry": 0.26}, "C12": {"Vzz_1e21_V_per_m2": -3.42, "asymmetry": 0.83}, "C13": {"Vzz_1e21_V_per_m2": 2.58, "asymmetry": 0.11}, "C14": {"Vzz_1e21_V_per_m2": 1.77, "asymmetry": 0.33}, "C15": {"Vzz_1e21_V_per_m2": 1.18, "asymmetry": 0.22}, "C16": {"Vzz_1e21_V_per_m2": 2.41, "asymmetry": 0.22}, "C17": {"Vzz_1e21_V_per_m2": 1.98, "asymmetry": 0.17}, "C18": {"Vzz_1e21_V_per_m2": -3.27, "asymmetry": 0.33}, "H1": {"Vzz_1e21_V_per_m2": 2.89, "asymmetry": 0.05, "isotope": "2H", "quadrupole_coupling_size_MHz": 0.2, "highest_NQR_line_MHz": 0.152}, "H2": {"Vzz_1e21_V_per_m2": 2.92, "asymmetry": 0.06, "isotope": "2H", "quadrupole_coupling_size_MHz": 0.202, "highest_NQR_line_MHz": 0.155}, "H3": {"Vzz_1e21_V_per_m2": 2.8, "asymmetry": 0.08, "isotope": "2H", "quadrupole_coupling_size_MHz": 0.193, "highest_NQR_line_MHz": 0.149}, "H4": {"Vzz_1e21_V_per_m2": 2.86, "asymmetry": 0.07, "isotope": "2H", "quadrupole_coupling_size_MHz": 0.197, "highest_NQR_line_MHz": 0.151}, "H5": {"Vzz_1e21_V_per_m2": 2.69, "asymmetry": 0.03, "isotope": "2H", "quadrupole_coupling_size_MHz": 0.186, "highest_NQR_line_MHz": 0.141}, "H6": {"Vzz_1e21_V_per_m2": 2.51, "asymmetry": 0.17, "isotope": "2H", "quadrupole_coupling_size_MHz": 0.173, "highest_NQR_line_MHz": 0.138}, "H7": {"Vzz_1e21_V_per_m2": 2.77, "asymmetry": 0.04, "isotope": "2H", "quadrupole_coupling_size_MHz": 0.192, "highest_NQR_line_MHz": 0.146}, "H8": {"Vzz_1e21_V_per_m2": 2.83, "asymmetry": 0.09, "isotope": "2H", "quadrupole_coupling_size_MHz": 0.196, "highest_NQR_line_MHz": 0.151}, "H9": {"Vzz_1e21_V_per_m2": 2.88, "asymmetry": 0.07, "isotope": "2H", "quadrupole_coupling_size_MHz": 0.199, "highest_NQR_line_MHz": 0.153}, "H10": {"Vzz_1e21_V_per_m2": 2.85, "asymmetry": 0.05, "isotope": "2H", "quadrupole_coupling_size_MHz": 0.197, "highest_NQR_line_MHz": 0.15}, "H11": {"Vzz_1e21_V_per_m2": 2.89, "asymmetry": 0.06, "isotope": "2H", "quadrupole_coupling_size_MHz": 0.2, "highest_NQR_line_MHz": 0.153}, "H12": {"Vzz_1e21_V_per_m2": 2.83, "asymmetry": 0.06, "isotope": "2H", "quadrupole_coupling_size_MHz": 0.196, "highest_NQR_line_MHz": 0.15}, "H13": {"Vzz_1e21_V_per_m2": 2.92, "asymmetry": 0.06, "isotope": "2H", "quadrupole_coupling_size_MHz": 0.202, "highest_NQR_line_MHz": 0.154}, "H14": {"Vzz_1e21_V_per_m2": 2.82, "asymmetry": 0.06, "isotope": "2H", "quadrupole_coupling_size_MHz": 0.195, "highest_NQR_line_MHz": 0.149}, "H15": {"Vzz_1e21_V_per_m2": 2.77, "asymmetry": 0.05, "isotope": "2H", "quadrupole_coupling_size_MHz": 0.192, "highest_NQR_line_MHz": 0.146}, "H16": {"Vzz_1e21_V_per_m2": 2.85, "asymmetry": 0.07, "isotope": "2H", "quadrupole_coupling_size_MHz": 0.197, "highest_NQR_line_MHz": 0.151}, "B": {"Vzz_1e21_V_per_m2": -0.59, "asymmetry": 0.35, "Vzz_axis": "at 36° to its shortest bond (to O)", "isotope": "11B", "quadrupole_coupling_size_MHz": 0.577, "highest_NQR_line_MHz": 0.294}, "O1": {"Vzz_1e21_V_per_m2": 14.2, "asymmetry": 0.42, "isotope": "17O", "quadrupole_coupling_size_MHz": 8.77, "highest_NQR_line_MHz": 2.54}, "O2": {"Vzz_1e21_V_per_m2": 14.0, "asymmetry": 0.39, "isotope": "17O", "quadrupole_coupling_size_MHz": 8.64, "highest_NQR_line_MHz": 2.52}, "O3": {"Vzz_1e21_V_per_m2": 14.1, "asymmetry": 0.41, "isotope": "17O", "quadrupole_coupling_size_MHz": 8.73, "highest_NQR_line_MHz": 2.54}, "O4": {"Vzz_1e21_V_per_m2": 13.6, "asymmetry": 0.49, "isotope": "17O", "quadrupole_coupling_size_MHz": 8.44, "highest_NQR_line_MHz": 2.43}, "N": {"Vzz_1e21_V_per_m2": 2.14, "asymmetry": 0.49, "isotope": "14N", "quadrupole_coupling_size_MHz": 1.06, "highest_NQR_line_MHz": 0.924}}}, "structure": {"cell": {"a": 7.165, "b": 17.036, "c": 12.165, "beta": 90.68}, "sites": [["C", "4a", 0, 0.009, 0], ["C", "4a", 0.0455, 0.0385, 0.4099], ["C", "4a", 0.1343, 0.2695, 0.8108], ["C", "4a", 0.1556, 0.3749, 0.35], ["C", "4a", 0.137, 0.0377, 0.0711], ["C", "4a", 0.1641, 0.2944, 0.3537], ["C", "4a", 0.1638, 0.1897, 0.8005], ["C", "4a", 0.1989, 0.4127, 0.2519], ["C", "4a", 0.1925, 0.3226, 0.7301], ["C", "4a", 0.2319, 0.0556, 0.3954], ["C", "4a", 0.2462, 0.3689, 0.1604], ["C", "4a", 0.2518, 0.2877, 0.1669], ["C", "4a", 0.2521, 0.1636, 0.7051], ["C", "4a", 0.2836, 0.2973, 0.6372], ["C", "4a", 0.2977, 0.2355, 0.0737], ["C", "4a", 0.3111, 0.2162, 0.6253], ["C", "4a", 0.3264, 0.0207, 0.055], ["C", "4a", 0.3705, 0.0264, 0.4667], ["H", "4a", 0.1156, 0.4078, 0.4219], ["H", "4a", 0.098, 0.0726, 0.1416], ["H", "4a", 0.1389, 0.2599, 0.4267], ["H", "4a", 0.1159, 0.1485, 0.8621], ["H", "4a", 0.1949, 0.4762, 0.2473], ["H", "4a", 0.2258, 0.1937, 0.2725], ["H", "4a", 0.1716, 0.2059, 0.0439], ["H", "4a", 0.2787, 0.3967, 0.0831], ["H", "4a", 0.2736, 0.1013, 0.6931], ["H", "4a", 0.3533, 0.2697, 0.0062], ["H", "4a", 0.3283, 0.3386, 0.5748], ["H", "4a", 0.3811, 0.1947, 0.5528], ["H", "4a", 0.3543, 0.478, 0.5147], ["H", "4a", 0.433, 0.0418, 0.1118], ["H", "4a", 0.3978, 0.1904, 0.0986], ["H", "4a", 0.4382, 0.4387, 0.8549], ["B", "4a", 0.5133, 0.1109, 0.3508], ["O", "4a", 0.042, 0.4481, 0.9365], ["O", "4a", 0.0426, 0.3077, 0.8911], ["O", "4a", 0.1373, 0.3966, 0.7558], ["O", "4a", 0.3106, 0.1014, 0.317], ["N", "4a", 0.2105, 0.2538, 0.2636]], "relaxed_in": "r²SCAN+rVV10", "starting_structure": "a measured one from the Crystallography Open Database"}, "ground_state": {"method": "r²SCAN+rVV10", "program": "dft", "energy_above_hull_meV_per_atom": 188, "magnetic_order": "none"}, "notes_on_the_results": {"notes": ["By Löwdin's projections, B's p orbital along the axis of Vzz holds 0.56 electrons, and the two across it 0.57 each on average. These counts move charge from anions to cations, so they compare only between sites with like neighbours, and to about 0.03 electron. In our tests an imbalance of under 0.2 electron followed the gradient poorly.", "Where the asymmetry is near 1, Vzz's sign and axis say little.", "The remaining notes are on the crystal's structure and ground state.", "Its volume ends 6% smaller than in the measured structure from which it began. The calculation leaves out thermal and zero-point expansion."]}, "run_times": {"this_property": ["r²SCAN+rVV10 single point with electric field gradients (80 atoms, 75 k-points): 45 s on 16 vCPUs (AMD EPYC).", "r²SCAN+rVV10 single point (80 atoms, 75 k-points): 64 s on 16 vCPUs (AMD EPYC).", "Together these used 29 vCPU-minutes."]}}